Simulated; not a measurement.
{"formula": "Ba2CrH6", "space_group": "Fm-3m", "property": "band gap", "method": {"name": "HSE06, without phonons or spin–orbit coupling", "program": "dft", "known_error": "In our tests HSE06 closed several narrow gaps, of up to 0.3 eV, and an optical one of 0.75 eV. A zero can also be false where the real crystal has a lower symmetry."}, "notes": ["The run keeps the crystal's symmetry, so it could miss a gap that needs orbitals or charges to order.", "The remaining notes are on the crystal's structure and ground state.", "r²SCAN can give a metal moments that are too large, or that the real one lacks, and can choose the wrong order.", "r²SCAN puts the magnetic metals Cr, Fe and Co too low in energy beside many of their compounds, so this crystal's energy above the hull may be too high."], "values": {"band_gap_eV": 0.0}, "structure": {"cell": {"a": 8.064}, "sites": [["Ba", "8c", 0.25, 0.25, 0.25], ["Cr", "4a", 0, 0, 0], ["H", "24e", 0.2199, 0, 0]], "relaxed_in": "r²SCAN", "starting_structure": "a calculated one, made by putting other elements into a structure from the Materials Project or the Crystallography Open Database and relaxing it with the learned potential PET-OMat"}, "ground_state": {"method": "r²SCAN", "program": "dft", "energy_above_hull_meV_per_atom": 23, "band_gap_eV": 0.0, "magnetic_order": "ferromagnetic"}, "notes_on_the_results": {"notes": ["Neither spin has a gap at the Fermi level in HSE06."]}, "run_times": {"this_property": ["HSE06 single point with band energies (9 atoms, 5×5×5 k-mesh, bands at 4 k-points, spin-polarised): 41 s on 16 vCPUs (Intel Xeon).", "PBEsol+U single point (9 atoms, 3×3×3 k-mesh, spin-polarised): 2 s on 4 vCPUs (AMD EPYC).", "PBEsol+U search for the lowest filling of the orbitals (9 atoms, 3×3×3 k-mesh, spin-polarised, light settings): 15 s on 4 vCPUs (AMD EPYC).", "PBEsol+U single point, 5 runs (9 atoms, 3×3×3 k-mesh, spin-polarised): 4 to 5 s each on 4 vCPUs (AMD EPYC), summing to 23 s.", "HSE06 single point (9 atoms, 5×5×5 k-mesh, spin-polarised): 14 s on 16 vCPUs (AMD EPYC).", "Together these used 17 vCPU-minutes."]}}